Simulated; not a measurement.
{"formula": "TaAlB4", "space_group": "P6/mmm", "property": "optical response and colour of a metal", "method": {"name": "r²SCAN", "program": "dft", "known_error": "In our tests on 21 metals, its reflectance near 633 nm missed the measured one by 4 percentage points in the median, but by 19 to 28 in copper, TiN and AuAl₂, and in an earlier test by 38 in VN."}, "notes": ["The spectrum is that of independent particles, without local fields or spin–orbit coupling. The free electrons' damping isn't calculated, but taken as 0.1 eV. The transitions between bands are smeared by 0.1 eV, and their lifetimes, which would smooth peaks and dips, are left out.", "A reflectance is a flat surface's at normal incidence, and the colour is that of its mirror reflection in daylight. They and ε are means over polarisations. The film is free-standing and has that mean ε, and the sunlight is AM1.5G. The sphere is far smaller than the wavelength, and a value for a range is a mean over photon energy.", "The lowest plasmon is taken as the first energy at which ε₁ rises through zero with an ε₂ under 2, or under 5 if that zero is sharp."], "values": {"unscreened_plasma_energy_of_free_electrons_eV": 4.88, "least_unscreened_plasma_energy_over_polarisations_eV": 4.29, "polarisation_of_plasmon_and_onset": "across c", "lowest_plasmon_eV": null, "interband_onset_eV": null, "reflectance_percent": {"450 nm": 51, "550 nm": 51, "633 nm": 51, "650 nm": 51}, "permittivity_at_633_nm": {"ε1": 8.3, "ε2": 23}, "interband_ε2": {"0.5 eV": 14, "0.75 eV": 17, "1 eV": 23, "1.25 eV": 26, "1.5 eV": 23, "2 eV": 22, "3 eV": 22, "5 eV": 9.4}, "colour_CIELAB": {"L*": 77, "a*": 0, "b*": 0, "C*": 0}, "sunlight_absorbed_by_an_opaque_piece_percent": 46, "daylight_through_a_10_nm_film_percent": 20, "width_of_hyperbolic_range_eV": 0.0, "absorption_of_a_small_sphere_in_water_um2_per_um3": {"400 to 700 nm": 11, "700 to 1350 nm": 4.9}, "mean_interband_ε2_from_800_to_2500_nm": 21}, "structure": {"cell": {"a": 2.991, "c": 6.818}, "sites": [["Ta", "1a", 0, 0, 0], ["Al", "1b", 0, 0, 0.5], ["B", "4h", "1/3", "2/3", 0.2606]], "relaxed_in": "r²SCAN", "starting_structure": "a calculated one, made by putting other elements into a structure from the Materials Project or the Crystallography Open Database and relaxing it with the learned potential PET-OMat"}, "ground_state": {"method": "r²SCAN", "program": "dft", "energy_above_hull_meV_per_atom": 46, "magnetic_order": "none"}, "notes_on_the_results": {"notes": ["The free electrons' plasma energy is 4.88 eV (5.2 across c and 4.3 along c). The plasmon is given for light polarised across c, where the crystal conducts best. That polarisation's ε₁ first rises through zero at 0.91 eV, but with an ε₂ of 20 that is too damped to count as a plasmon. That polarisation has no plasmon up to 23 eV.", "Up to 8 eV, the mean ε₂ of the transitions between bands has a local peak of 26 at 1.2 eV. For light polarised across c, the ε₂ of the transitions between bands is already over 1 at 0.3 eV, the lowest energy that is looked at, so no onset is given.", "The absorption of a small sphere of it in water has no strong, clear peak between 0.5 and 5 eV, but rises to 41 μm² per μm³ by 5 eV. The sphere's plasmon needs ε₁ near −3.5 and a small ε₂.", "From 2.94 eV to 4.17 eV, ε₁ is negative for one polarisation and positive for another, and that is the widest of several such stretches. But to count as hyperbolic it has to be larger in size than ε₂ in both, and no such range is 0.05 eV wide. Within that stretch it comes nearest at 3.52 eV, where ε is 3.9 + 14i across c and −8.0 + 11i along c."]}, "run_times": {"this_property": ["r²SCAN single point with independent-particle optics (6 atoms, 1,575 k-points, 40 bands, k·p interpolation between the k-points): 19 s on 4 vCPUs (AMD EPYC)."]}}